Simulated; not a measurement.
{"formula": "SrCa3Pt", "space_group": "Cmmm", "property": "plasma frequency and Fermi velocity", "method": {"name": "r²SCAN", "program": "The DFT code and BoltzTraP2 26.3.1", "known_error": "In our tests on 28 metals, its plasma frequencies missed the measured ones by 13% in the median and were mostly too high, most of all in the magnets Fe and FeSn, at 1.7 and 2.6 times the measured."}, "notes": ["BoltzTraP2 interpolated the bands from 1863 irreducible k-points. The sums over the Fermi surface are at 300 K, without spin–orbit coupling. The plasma frequency is Drude's, unscreened. All electrons are taken to have one mean free path λ, which isn't calculated. Correlations that make electrons heavier are left out."], "structure": {"cell": {"a": 10.744, "b": 15.601, "c": 4.216}, "sites": [["Sr", "4i", 0, 0.2954, 0], ["Ca", "2a", 0, 0, 0], ["Ca", "2c", 0.5, 0, 0.5], ["Ca", "8q", 0.2132, 0.1208, 0.5], ["Pt", "4g", 0.2891, 0, 0]], "relaxed_in": "r²SCAN", "starting_structure": "a calculated one from the Open Quantum Materials Database"}, "values": {"plasma_frequency_eV": 2.28, "rms_fermi_velocity_1e5_m_per_s": 3.3, "resistivity_times_mean_free_path_1e-16_ohm_m2": 33.6, "lowest_plasma_frequency_eV": 2.15, "highest_plasma_frequency_eV": 2.42, "resistivity_times_mean_free_path_along_best_axis_1e-16_ohm_m2": 30.8, "resistivity_times_mean_free_path_along_worst_axis_1e-16_ohm_m2": 36.7}, "ground_state": {"method": "r²SCAN", "program": "dft", "energy_above_hull_meV_per_atom": 33, "magnetic_order": "none"}, "notes_on_the_results": {"notes": ["The plasma frequency is 2.42 eV along a, 2.27 along c and 2.15 along b, with a root mean square of 2.28. On their own k-mesh, these sums have 0.65 states per eV and atom at the Fermi level.", "The resistivity times λ is 30.8 × 10⁻¹⁶ Ω m² along a, 33.9 along c and 36.7 along b, with a harmonic mean of 33.6."]}, "run_times": {"this_property": ["r²SCAN single point with band energies, 10 runs (10 atoms, 144 k-points): from 12 s (bands at 48 k-points) to 33 s (bands at 931 k-points) on 16 vCPUs (AMD EPYC), summing to 3.6 min.", "BoltzTraP2, band interpolation and Boltzmann transport, 5 runs (10 atoms): from 3 s (7 bands, 48 irreducible k-points) to 22 s (9 bands, 1,863 irreducible k-points) on 4 vCPUs (AMD EPYC), summing to 36 s.", "Together these used 61 vCPU-minutes."]}}